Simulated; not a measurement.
{"formula": "Zr6MoSb2", "space_group": "P-62m", "property": "relaxed structure and formation energy", "method": {"name": "r²SCAN", "program": "dft", "known_error": "On compounds other than oxides and halides in our tests, it missed measured formation enthalpies by 0.06 eV per atom and volumes by 1.6% on average. Its competing phases and elements may have used any of our builds. Put on one zero, their energies agreed within 0.13 meV per atom in nine of ten, but about one magnetic run in fifty ended in another state."}, "notes": ["A learned potential took the relaxation's first steps, and DFT finished it. No distortion of lower symmetry was looked for, except any that an order of spins or orbitals brings, so the crystal may be unstable against one.", "The values with spin–orbit coupling rest on a further run, with no atom moved. All the others leave it out.", "The hull is built from a list of measured and predicted phases of these elements, in the same method. Most of those were relaxed by a learned potential and then loosely by DFT, which in a few left the potential's cell as it was.", "In our tests the cohesive energies of 22 transition metals missed by 0.4 eV per atom on average, and a compound carries its elements' errors in proportion.", "The states at the Fermi level are averaged over about 0.1 eV.", "A label such as Zr1 counts that element's sites, in the structure's order.", "The formation energy is relative to ω-Zr (lower in r²SCAN than its usual form), bcc Mo and rhombohedral Sb.", "Our list of phases has no other structure of this formula, so none was compared."], "values": {"formation_energy_eV_per_atom": -0.497, "energy_above_hull_meV_per_atom": 34, "cohesive_energy_eV_per_atom": 5.48, "band_gap_eV": 0.0, "states_at_fermi_level_per_eV_per_atom": 0.62, "unenhanced_sommerfeld_coefficient_mJ_per_K2_per_mol_of_atoms": 1.45, "density_g_per_cm3": 7.43, "volume_Å3_per_atom": 22.03, "magnetic_order": "none", "formation_energy_with_spin_orbit_eV_per_atom": -0.496, "band_gap_with_spin_orbit_eV": 0.0, "states_at_fermi_level_with_spin_orbit_per_eV_per_atom": 0.62, "dimensions_of_bonding": 3, "is_polar": false, "nearest_neighbours_Å": {"Zr–Mo": 2.69, "Zr–Sb": 3.01}, "neighbours": {"Zr1": "4 Sb at 3.02 Å, 1 Mo at 3.18 Å and 8 Zr (2 at 3.30, 4 at 3.34 and 2 at 3.71 Å)", "Zr2": "2 Mo at 2.69 Å (87° apart), 2 Sb at 3.01 Å and 10 Zr at 3.30 to 3.71 Å", "Mo": "9 Zr (6 at 2.69 and 3 at 3.18 Å)", "Sb": "9 Zr (3 at 3.01 and 6 at 3.02 Å)"}, "shortest_distances_of_other_pairs_Å": {"Mo–Mo": 3.71, "Sb–Sb": 3.71}, "lowest_mixture_of_other_formulas": [{"formula": "Zr3Sb", "space_group": "I-4", "share_of_atoms": 0.667, "formation_energy_eV_per_atom": -0.577, "structure_is_from": "the Materials Project"}, {"formula": "ZrMo2", "space_group": "Fd-3m", "share_of_atoms": 0.167, "formation_energy_eV_per_atom": -0.13, "structure_is_from": "the Materials Project"}, {"formula": "Zr2Sb", "space_group": "I4/mmm", "share_of_atoms": 0.167, "formation_energy_eV_per_atom": -0.745, "structure_is_from": "the Materials Project"}], "energy_above_that_mixture_meV_per_atom": 34}, "structure": {"cell": {"a": 7.855, "c": 3.71}, "sites": [["Zr", "3f", 0.4054, 0, 0], ["Zr", "3g", 0.7527, 0, 0.5], ["Mo", "1a", 0, 0, 0], ["Sb", "2d", "1/3", "2/3", 0.5]], "relaxed_in": "r²SCAN", "before_relaxation": {"source": "a calculated one from the Open Quantum Materials Database", "space_group": "P-62m", "cell": {"a": 7.871, "c": 3.707}, "sites": [["Zr", "3f", 0.405, 0, 0], ["Zr", "3g", 0.7508, 0, 0.5], ["Mo", "1a", 0, 0, 0], ["Sb", "2d", "1/3", "2/3", 0.5]]}}, "notes_on_the_results": {"notes": ["No lower state came from starting with parallel spins."]}, "run_times": {"relaxation_and_ground_state": ["The learned potential PET-MAD, first guess at the structure, which DFT may not use (9 atoms): 9 s on 4 vCPUs (Intel Xeon).", "r²SCAN single point, 5 runs (9 atoms): from 11 s (250 k-points, light settings) to 23 s (637 k-points) on 4 vCPUs (AMD EPYC), summing to 94 s.", "r²SCAN relaxation (9 atoms, 250 k-points, 6 steps): 47 s on 4 vCPUs (Intel Xeon).", "r²SCAN single point with band energies (9 atoms, 275 k-points, bands at 132 k-points): 14 s on 16 vCPUs (AMD EPYC).", "r²SCAN single point with density of states (9 atoms, 128 k-points, 1,024-point k-mesh for the density of states): 19 s on 4 vCPUs (AMD EPYC).", "r²SCAN+SOC single point with density of states (9 atoms, 128 k-points, 1,024-point k-mesh for the density of states): 25 s on 16 vCPUs (AMD EPYC).", "Together these used 22 vCPU-minutes."]}}